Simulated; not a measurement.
{"formula": "NaSrBi", "space_group": "P-62m", "property": "orbital make-up of the electronic states", "method": {"name": "r²SCAN+rVV10, with Löwdin's projections of the states", "program": "our DFT code", "known_error": "In our tests on 61 crystals, our DFT code and VASP agreed within 0.05 eV on a centre and 1 point on a share nine times in ten, but another choice of orbitals often changes a share by 10 to 60% of itself, and typically moves a centre by 0.1 eV, or by 0.3 for an early metal's d and 0.7 for a metal's p."}, "notes": ["Our DFT code projects the states on free atoms' orbitals, made orthogonal by Löwdin's method, and our own script averages over energy, so counts and shares are approximate.", "A shell's centre is the mean energy of the middle 80% of its filled states, over all its element's atoms, and its marks are the means around their 10% and 90% points. Its count includes its share of the bonds, so a formally empty shell has one too.", "Energies are from the valence-band top, and states are counted down to −17 eV. A shell may have gaps between its marks, so its centre is a mean and needn't be a level. Weight in a distant band can pull a mark far out, and the centre too.", "The shares of the highest filled and the lowest empty state are means over any states that are degenerate with them. Those within 0.3 eV can differ, since a flatter band nearby can outweigh that state.", "The empty d shell of Sr is projected on for the shares, and not for the counts.", "The d shell of Sr is wide enough to take in part of the neighbours' states, so its weight in the filled states can be too high.", "These states are calculated without spin–orbit coupling, which would split Bi 6p, and could mix or swap the make-up of the band edges.", "The remaining notes are on the crystal's structure and ground state.", "The ground state's two gaps alone don't show whether spin–orbit coupling has inverted the bands.", "Without spin–orbit coupling, the gap in r²SCAN+rVV10 of a compound of Pb, Bi or Po can be far wider than the real one, as it is in PbTe and Bi₂Te₃.", "With spin–orbit coupling a gap in r²SCAN+rVV10 is usually too narrow, unless the bands are inverted, so it needn't be nearer the real one than the gap without."], "caution": "Some of these results are doubtful; see the notes after them.", "structure": {"cell": {"a": 8.338, "c": 4.93}, "sites": [["Na", "3f", 0.2409, 0, 0], ["Sr", "3g", 0.5816, 0, 0.5], ["Bi", "1b", 0, 0, 0.5], ["Bi", "2c", "1/3", "2/3", 0]], "relaxed_in": "r²SCAN+rVV10", "starting_structure": "a calculated one, made by putting other elements into a structure from the Materials Project or the Crystallography Open Database and relaxing it with the learned potential PET-OMat"}, "values": {"filled_shells": {"Bi 6s": {"electrons_per_atom": 1.8, "centre_eV": -9.82, "lower_mark_eV": -10.0, "upper_mark_eV": -9.4}, "Bi 6p": {"electrons_per_atom": 4.9, "centre_eV": -1.23, "lower_mark_eV": -2.3, "upper_mark_eV": -0.5}}, "shares_within_0.3_eV_of_the_valence_band_top_percent": {"Bi 6p": 83, "Sr 4d": 15, "the rest": 2}, "shares_within_0.3_eV_of_the_conduction_band_bottom_percent": {"Bi 6s": 24, "Sr 4d": 16, "Bi 6p": 7, "the rest": 53}, "shares_of_the_highest_filled_state_percent": {"Bi 6p": 88, "Sr 4d": 11, "the rest": 1}, "shares_of_the_lowest_empty_state_percent": {"Bi 6s": 30, "Sr 4d": 8, "the rest": 62}}, "ground_state": {"method": "r²SCAN+rVV10", "program": "our DFT code", "energy_above_hull_meV_per_atom": 0, "magnetic_order": "none"}, "notes_on_the_results": {"notes": ["At the conduction-band bottom the band is so light that few k-points lie near it, so the shares within 0.3 eV of it may be off by 10 points.", "The rest of the states lies in shells that aren't named, such as most elements' outer s, or in no orbital, as between the atoms. At the conduction-band bottom it is so large that the named shells are a poor description. Most metals' empty p shells aren't projected on, so their neighbours' counts and shares take in part of that weight."]}, "run_times": {"this_property": ["Our DFT code, r²SCAN+rVV10 single point with density of states, 2 runs (9 atoms, 96 k-points, 704-point k-mesh for the density of states): 17 to 25 s each on 16 vCPUs.", "Of these, the runs added for the analysis of the shells (methods run: r²SCAN+rVV10) used 6.7 vCPU-minutes.", "Of these, the runs added for the analysis of the band edges (methods run: r²SCAN+rVV10) used 4.5 vCPU-minutes.", "A calculation may also rest on runs that weren't added for it."]}}